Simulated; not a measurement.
{"subject": "Segregation of O to the coherent interface of Cu(111) with two sheets of h-BN", "series": ["Guests at the coherent interface of Cu(111) with two sheets of h-BN, in which the guest changes", "O at the interfaces of Cu (fcc), in which the other material or the faces that meet changes"], "method": "Plane-wave PAW r²SCAN+rVV10, at a cutoff of 540 eV, with no spin–orbit coupling, zero-point energy or entropy. The periodic cell has 132 sites and one guest for every 0.66 nm² of the interface, 8.7 Å from its images. Its size is fixed, and its second interface, whose atoms are held, is 15.4 Å away across the Cu. The learned potential PET-MAD proposed forms at the interface from 37 starts. r²SCAN+rVV10 relaxed 4 of those forms, mostly the likeliest to be lowest. The perfect crystal, in a cell of 108 sites, was searched likewise. The starts had the guest both on sites and in holes, and an atom that it replaces goes to the perfect crystal. A guest beside a vacancy wasn't tried, and a large one may lie lower there. Nor was it tried on the sites of the BN or inside that, where it may lie lower. Relaxations ran to 0.015 eV/Å, looser than the program's default, on 6 k-points with a Gaussian smearing of 0.25 eV. Each energy is a single point on 37 k-points, at a smearing of 0.15 eV, with a search for lower electronic states, extrapolated to no smearing. In those the program solves a few k-points and interpolates to the rest, which isn't its default, and the search's trials take a coarser mesh. The other cells' meshes are about as dense. The other methods are such single points on r²SCAN+rVV10's lowest structures, scaled to their own volume of Cu: rev-vdW-DF2 (510 eV, lengths × 1.0138) and RPBE+D4 (510 eV, lengths × 0.998). Neighbours are an element's atoms up to 1.25 times as far as its nearest. A segregation energy is a form's energy less that of the guest's lowest form in the perfect crystal, so a negative one means that the interface binds it. Whether the guest would dissolve or precipitate isn't tested.", "known_errors": "In our tests on 6 cases at interfaces, twice the area moved the lowest segregation energy by 0.04 eV on average (8% of the mean size, and at most 0.11 eV), and the change in the work of separation by 0.07 eV on average (8% of the mean size, and at most 0.18 eV). Harder searches on other potentials found a form over 0.05 eV lower, in the bulk or at the interface, in none of 20 random cases, and on the faces in 4 of 20. None of those tests had a compound wire or SiO2. ", "lab_check": "Too few measurements could be compared to pass or fail our segregation energies at interfaces. Against the only one, a loosely measured enthalpy at Al's interface with Al₂O₃, r²SCAN bound the guest too weakly, by 57% of the measured size.", "clean_interface": {"method": "r²SCAN+rVV10", "surface_cells_of_wire_and_partner": [1, 1], "angle_between_their_shortest_lattice_vectors_deg": 0.0, "wire_strain_percent": 0, "partner_principal_strains_percent": [0.7, 0.7], "wire_thickness_A": 15.4, "partner_thickness_A": 6.4, "wire_atoms_in_a_full_layer": 12, "wire_atoms_added_at_the_interface": 0, "wires_outer_layers": [{"atoms": 12, "spacing_from_the_partners_first_layer_A": 3.12}], "pairs_across_the_interface": {"Cu-B": {"shortest_A": 3.44}, "Cu-N": {"shortest_A": 3.13}}, "work_of_separation_J_m2": 0.53, "work_of_parting_one_layer_within_the_wire_J_m2": 3.28, "found_by": "learned potentials' searches over translations and the number of the wire's atoms, with the lowest forms relaxed in r²SCAN+rVV10. The orientation and termination were chosen, and the interface was kept sharp."}, "in_the_perfect_crystal": [{"form": "interstitial", "r²SCAN+rVV10": {"nearest_site_of_the_clean_cell_A": 1.78, "guest_to_neighbours_A": {"Cu": [1.96, 1.96, 1.96, 1.96, 1.96, 1.96]}, "guest_Voronoi_volume_A3": 7.5, "largest_move_of_the_host_A": 0.18, "guest_Bader_charge_e": -1.17}}, {"form": "in place of Cu", "r²SCAN+rVV10": {"site_without_the_guest": {"neighbours": "12 Cu at a mean 2.52 Å", "Voronoi_volume_A3": 11.3}, "guest_off_that_site_A": 0.93, "guest_to_neighbours_A": {"Cu": [2.0, 2.01, 2.01, 2.01]}, "guest_Voronoi_volume_A3": 10.7, "largest_move_of_the_host_A": 0.06, "guest_Bader_charge_e": -1.05, "above_the_lowest_eV": 0.29}}], "at_the_interface": [{"form": "interstitial, 0.3 Å from the plane", "such_places_per_nm2": 18.22, "r²SCAN+rVV10": {"nearest_site_of_the_clean_cell_A": 1.9, "guest_to_neighbours_A": {"B": [1.55], "Cu": [1.93, 1.93, 1.93]}, "guest_Voronoi_volume_A3": 9.6, "largest_move_of_the_host_A": 0.35, "guest_Bader_charge_e": -1.28, "segregation_energy_eV": -2.0}}, {"form": "interstitial, 0.6 Å from the plane", "such_places_per_nm2": 18.22, "r²SCAN+rVV10": {"nearest_site_of_the_clean_cell_A": 1.73, "guest_to_neighbours_A": {"Cu": [1.86, 1.86, 1.86]}, "guest_Voronoi_volume_A3": 11.0, "largest_move_of_the_host_A": 0.2, "guest_Bader_charge_e": -1.05, "segregation_energy_eV": -1.64}}, {"form": "in place of Cu, 1.4 Å from the plane (the roomiest site)", "such_places_per_nm2": 18.22, "r²SCAN+rVV10": {"site_without_the_guest": {"neighbours": "9 Cu at a mean 2.51 Å, 1 N at a mean 3.13 Å and 6 B at a mean 3.85 Å", "Voronoi_volume_A3": 13.8}, "guest_off_that_site_A": 0.92, "guest_to_neighbours_A": {"Cu": [1.87, 2.01, 2.16, 2.17]}, "guest_Voronoi_volume_A3": 13.0, "largest_move_of_the_host_A": 0.25, "guest_Bader_charge_e": -1.06, "segregation_energy_eV": -0.83}}], "lowest_form": {"segregation_energy_eV": {"r²SCAN+rVV10": -2.0, "rev-vdW-DF2": -1.84, "RPBE+D4": -2.4}, "agreement": "The methods agree on the sign. In r²SCAN+rVV10, rev-vdW-DF2 and RPBE+D4 the interface binds the guest. They span 0.56 eV, or 23% of the largest."}, "cohesion": {"method": "The cell is parted between its two materials by 13 Å of vacuum, with a dipole correction, and relaxed. The change in the work of separation is the guest's energy on the faces less that in its lowest form at the interface (Rice and Wang's measure), so a positive one strengthens it and a negative one embrittles it. This is ideal brittle parting, with no plasticity, and it matters only as far as the guest gathers there. r²SCAN+rVV10 relaxed 3 of the potential's forms on the faces. The two materials stay joined at the cell's second interface.", "lab_check": "This sort missed its lab check, of the sign of a guest's effect on adhesion. With the guest in the lowest form that counted on either face, r²SCAN (in some cases r²SCAN+rVV10) had the right sign in 12 of 13 cases where it lowers a measured adhesion, and in 6 of 11 where it raises one (3 of 11 before we found values on oxides' faces unsound, and stopped counting them). With the guest kept on the wire's face those were 9 of 13 and 9 of 11. Most of the measurements are loose, and a bare face can be far more reactive than a real one.", "with_the_guest_on_the_face_of_the_wire": {"form": "added, 1.2 Å beyond the outermost plane of the face of Cu", "r²SCAN+rVV10": {"guest_to_neighbours_A": {"Cu": [1.87, 1.87, 1.87]}, "largest_move_of_the_host_A": 0.13, "guest_Bader_charge_e": -1.0, "change_in_work_function_eV": 0.29, "segregation_energy_eV": -1.91}, "change_in_work_of_separation_eV_per_guest": {"r²SCAN+rVV10": 0.09, "rev-vdW-DF2": 0.12, "RPBE+D4": 0.15}, "at_this_coverage": {"r²SCAN+rVV10": {"J_m2": 0.02, "percent_of_the_clean_work": 4.1}}, "agreement": "The methods agree on the sign. In r²SCAN+rVV10, rev-vdW-DF2 and RPBE+D4 it raises the work of separation of the interface. They span 0.06 eV, or 40% of the largest."}, "with_the_guest_on_the_face_of_the_other_material": {"form": "added, 1.5 Å beyond the outermost plane of the face of BN", "r²SCAN+rVV10": {"guest_to_neighbours_A": {"B": [1.46], "N": [1.51]}, "largest_move_of_the_host_A": 0.34, "guest_Bader_charge_e": -0.85, "change_in_work_function_eV": 0.5, "segregation_energy_eV": 1.17}, "change_in_work_of_separation_eV_per_guest": {"r²SCAN+rVV10": 3.17, "rev-vdW-DF2": 2.84, "RPBE+D4": 2.91}, "at_this_coverage": {"r²SCAN+rVV10": {"J_m2": 0.77, "percent_of_the_clean_work": 145.5}}, "agreement": "The methods agree on the sign. In r²SCAN+rVV10, rev-vdW-DF2 and RPBE+D4 it raises the work of this parting, which isn't the easiest. They span 0.33 eV, or 10% of the largest."}}, "structure": {"about": "The lowest form at the interface, relaxed in r²SCAN+rVV10, in Å, from the guest outwards. The interface is normal to z.", "cell": [[7.552, 4.36, 0.0], [-7.552, 4.36, 0.0], [-1.259, 0.727, 21.776]], "atoms": "O 0.00 0.00 0.00; B 0.00 0.00 1.55; Cu 1.32 -0.76 -1.18; Cu -0.01 1.53 -1.18; Cu -1.33 -0.76 -1.18; N -1.28 -0.74 1.93; N 1.28 -0.74 1.93; N 0.00 1.48 1.93; B -1.27 -2.17 1.91; B 1.27 -2.17 1.91; B 2.51 -0.01 1.91; B -2.51 -0.01 1.91; B 1.24 2.18 1.91; B -1.24 2.18 1.91; Cu 2.54 1.47 -1.19; Cu 0.00 -2.93 -1.19; Cu -2.55 1.47 -1.19; Cu 0.00 0.00 -3.25; N 0.00 -2.90 1.87; N 2.51 1.45 1.87; N -2.51 1.45 1.87; Cu 3.79 -0.73 -1.19; Cu 2.53 -2.92 -1.19; Cu -3.80 -0.73 -1.19; Cu 1.25 2.18 -3.22; Cu -1.26 -2.17 -3.22; Cu 1.26 -2.17 -3.22; Cu 2.51 0.00 -3.22; Cu -2.52 0.00 -3.22; Cu -1.26 2.18 -3.22; N 3.78 -0.73 1.91; N -3.78 -0.73 1.91; N -1.26 3.64 1.91; B 3.77 2.18 1.89; B -3.77 2.18 1.89; N 0.00 0.00 5.17; Cu 5.02 1.44 -1.19; B 0.00 1.45 5.17; B -1.26 -0.73 5.17; B 1.26 -0.73 5.17; B 5.03 0.00 1.90; B -5.04 0.00 1.90; Cu 3.77 2.18 -3.23; Cu 0.00 -4.35 -3.23; Cu 3.78 -2.18 -3.23; Cu -1.26 0.73 -5.29; Cu 0.00 -1.46 -5.29; Cu 1.26 0.73 -5.29; N 5.03 1.45 1.91; N -5.03 1.45 1.91; N -1.26 2.18 5.17; N -2.51 0.00 5.17; N 1.26 2.18 5.17; N -1.26 -2.18 5.17; N 1.26 -2.18 5.17; N 2.52 0.00 5.17; B -2.51 1.45 5.17; B 0.00 -2.91 5.17; B 2.52 1.45 5.17; Cu 5.03 0.00 -3.24; Cu -5.04 0.00 -3.24; Cu -2.52 -1.45 -5.28; Cu 0.00 2.91 -5.28; Cu 2.52 -1.46 -5.28; Cu 6.28 -0.71 -1.19; Cu -6.29 -0.71 -1.19; B -1.26 3.63 5.17; B -3.77 -0.73 5.17; B 1.26 3.63 5.17; B -2.51 -2.91 5.17; B 3.78 -0.73 5.17; Cu -3.78 0.73 -5.28; Cu 2.52 2.91 -5.28; Cu -1.26 -3.63 -5.28; Cu 1.26 -3.63 -5.28; Cu 3.78 0.73 -5.28; N -6.29 -0.72 1.91; N -3.77 2.18 5.17; N -3.77 -2.18 5.17; N -5.03 0.00 5.17; N 5.04 0.00 5.17; B -5.03 1.45 5.17; Cu 5.04 -1.45 -5.28; Cu -1.26 -0.73 -7.34; Cu 0.00 1.45 -7.34; Cu 1.26 -0.73 -7.34; B -7.55 0.01 1.89; Cu -2.52 1.46 -7.34; Cu 0.00 -2.91 -7.34; Cu 2.52 1.45 -7.34; Cu 2.52 -2.91 -7.34; Cu 3.78 -0.73 -7.34; Cu -3.78 -0.72 -7.34; Cu 0.00 0.00 8.29; Cu -1.26 2.18 8.29; Cu -2.51 0.00 8.29; Cu 1.26 2.18 8.29; Cu -1.26 -2.18 8.29; Cu 1.26 -2.18 8.29; Cu 2.52 0.00 8.29; Cu 5.04 1.45 -7.34; N -7.55 0.00 5.17; Cu -3.77 2.18 8.29; Cu -3.77 -2.18 8.29; Cu 0.00 0.00 -9.40; Cu 6.29 -0.73 -7.34; Cu -6.29 -0.73 -7.34; Cu -5.03 0.00 8.29; Cu 5.04 0.00 8.29; Cu 1.26 2.18 -9.40; Cu -1.26 -2.18 -9.40; Cu 1.26 -2.18 -9.40; Cu 2.52 0.00 -9.40; Cu -2.52 0.00 -9.40; Cu -1.26 2.18 -9.40; Cu -3.78 -2.18 -9.40; Cu 3.77 -2.18 -9.40; Cu -1.26 -0.73 10.32; Cu 0.00 1.45 10.32; Cu 1.26 -0.73 10.32; Cu 5.03 0.00 -9.40; Cu -5.04 0.00 -9.40; Cu -2.51 1.45 10.32; Cu 0.00 -2.91 10.32; Cu 2.52 1.45 10.32; Cu -3.77 -0.73 10.32; Cu -1.25 3.63 10.32; Cu -2.51 -2.91 10.32; Cu 3.78 -0.73 10.32; Cu -7.55 0.00 8.29; Cu -5.03 1.45 10.32; Cu 7.55 0.00 -9.40; Cu -6.29 -0.73 10.32"}, "run_times": ["r²SCAN+rVV10 stresses of the perfect crystal, for its lattice, in the DFT code (1 atoms): 5 s on 16 vCPUs (AMD EPYC).", "relaxations with the learned potential PET-MAD, which propose the guest's sites, 4 runs (108 to 132 atoms): 107 to 339 s each on 16 vCPUs (AMD EPYC).", "r²SCAN+rVV10 relaxation, 10 runs (108 to 133 atoms): 105 to 1,107 s each on 8 vCPUs (AMD EPYC, Intel Xeon).", "r²SCAN+rVV10 single point, with a search for lower electronic states, in the DFT code, 3 runs (108 to 109 atoms): 37 to 44 s each on one H200.", "rev-vdW-DF2 stresses of the perfect crystal, for its lattice, in the DFT code (1 atoms): 6 s on 16 vCPUs (AMD EPYC).", "rev-vdW-DF2 single point, with a search for lower electronic states, in the DFT code, 7 runs (109 to 133 atoms): 23 to 40 s each on one H100.", "rev-vdW-DF2 single point, with a search for lower electronic states, in the DFT code (108 atoms): 37 s on one H200.", "RPBE+D4 stresses of the perfect crystal, for its lattice, in the DFT code (1 atoms): 6 s on 16 vCPUs (AMD EPYC).", "RPBE+D4 single point, with a search for lower electronic states, in the DFT code, 2 runs (108 to 109 atoms): 25 to 26 s each on one H200.", "r²SCAN+rVV10 single point, with a search for lower electronic states, in the DFT code (132 atoms): 1,710 s on 16 vCPUs (Intel Xeon).", "r²SCAN+rVV10 single point, with a search for lower electronic states, in the DFT code, 7 runs (132 to 133 atoms): 37 to 72 s each on one H100.", "RPBE+D4 single point, with a search for lower electronic states, in the DFT code, 6 runs (132 to 133 atoms): 22 to 52 s each on one H100.", "r²SCAN+rVV10 relaxation, 5 runs (132 to 133 atoms): 15 to 18 s each on one H100."]}